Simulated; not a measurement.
{"film": "Ti5Si3", "face": "Ti₅Si₃(0001)", "precursor": "TiCl4", "co_reactants": ["SiH3Cl"], "about": "A calculated cycle of thermal atomic layer deposition (ALD), in growth on one face of the film itself, so it says nothing of nucleation on another material. Its values are calculated, and use a measurement only where they say so. The precursor and the process may never have been tried, and volatility wasn't calculated. * marks an adsorbed species, (g) a gas and (s) a solid. Formulas show which atoms are joined, and no multiple bonds.", "caveat": "In rev-vdW-DF2's tests of this slab with Cl, CO and an adatom, a finer k-mesh than the energies' moved an energy of adsorption by up to 0.005 eV (0.2%), and more held layers by 0.08 eV (3.8%), where the percentages are of those energies' mean size. The moments lie in the slab's held underside, and the calculated crystal has none. They vary by a few μB a cell with the method and the k-mesh, at little cost in energy. r²SCAN+rVV10 would make the clean slab a stronger magnet, and 10 meV an atom lower than without spin, but that state isn't used.", "series": ["Thermal ALD on Ti₅Si₃(0001) with SiH3Cl, in which the metal's precursor changes", "Thermal ALD on Ti₅Si₃(0001) from TiCl4, in which the co-reactant changes", "Thermal ALD from TiCl4 and SiH3Cl, in which the film or its face changes"], "conditions": "TiCl4 at 10 Pa for 2 s, then SiH3Cl at 100 Pa for 10 s, each followed by 5 s in vacuum.", "method": {"slab": "The slab was cut from the crystal at rev-vdW-DF2's lattice (a = 7.444, c = 5.105 Å), and is 7.7 Å thick, with its lowest 53% of atoms held and Si and Ti outermost. In rev-vdW-DF2 it had the lowest surface energy of 13 endings of 3 low-index faces that aren't polar, each in its smallest cell, at chemical potentials midway between those of the film's equilibria with its two neighbouring solids. It's a magnet in rev-vdW-DF2, with up to 0.3 μB on an atom, and the learned potentials that proposed its structures take no spin.", "dft": "Plane-wave PAW DFT in our DFT code. Each adsorbed fragment and each step was calculated alone on a slab about 11 to 14 Å wide. Learned potentials proposed poses and paths, and rev-vdW-DF2 gave the structures and the adsorbates' harmonic vibrations. r²SCAN+rVV10, optB88-vdW and RPBE are single points on those. optB88-vdW is close kin to rev-vdW-DF2, so their agreement shows little. RPBE has no dispersion, and can leave a molecule unbound on those structures, which acts as a false barrier to its landing, so its kinetics means little for bulky precursors. r²SCAN+rVV10 would make this slab a magnet, so for states with a moment it ran without spin, and rev-vdW-DF2's change with spin was added. ", "network": "The steps were listed by rule: the loss of each ligand, the scissions of small fragments, chosen transfers of H and of ligands, and the ways to volatile products. A step outside that list may be faster. A metal complex or silane that any of our cycles doses is taken only in the pose in which it lands, even where a step makes it on the face. Some have a form that is lower by 0.2 to about 2 eV, so such a step can be far too slow.", "rates": "Harmonic transition-state theory, on the adsorbates' own modes less a saddle's lowest, with those under 50 cm⁻¹ raised to that, and ideal gases with their full entropy. There's no tunnelling, and equivalent paths count once. Diffusion and a molecule's landing in its adsorbed state are assumed to have no barrier. An atom joins or leaves a solid, with no barrier, as a bare adatom. On a flat face a lone one usually lies well above the solid, so the last ligand may leave more easily at a real step or island. A metal atom can also do so with one of the face's O, as at a kink, and in a further run with one halogen. Either can give etching, which may or may not be real. Where DFT's layers of a compound film's own elements, or of Al or Zn, gather into islands, atoms also pass straight between those and the solids, which can speed etching as well as growth, though a step's values are a lone adatom's. Other atoms first have to leave theirs.", "simulation": "Our own mean-field rate equations, with 15 sites a nm² and nothing fitted to measurements, ran from the clean face for up to 100 cycles. Residues can go on building up for thousands, so even a growth that isn't marked as still changing may later fall, or stop. By-products never return, one with a metal, Si or B but no C or H leaves no faster than its vapour pressure in that functional allows (where it isn't also a reactant, and the calculated solids and 100 Pa of O2 can make it up; RPBE's is often many powers of ten above the others', and can give false etching), and the face keeps its structure. In a cycle, residues stay on top and block the face, and a solid that their chemical potentials favour is only noted. The precursor was also run by itself, on the steps that all its cycles on this face share, and once more with its metal's carbides, nitrides, oxides and phosphides free to grow and one atomic layer of the film within reach. Any carbon of its own can also become graphite, with no barrier, in a third such run, and in no other. In those three its own O, and its N except on a nitride, are crowded as its other fragments are. No other solid has a surface of its own, so the model can miss the growth of an oxide that ends a real window. The cycles ended sooner only where they repeated exactly, or were very slow to integrate. Any others are marked as still changing if their deposit varied by over 5% plus 0.005 atoms a nm² in the last 30, unless they swing. A swing's mean can depend on the time steps. The metal and each calculated compound of the film's two elements can grow, with no barrier to nucleation or to mixing, though a bare metal atom reaches a compound only through its pure solid, and one atomic layer of the earlier film can react in each cycle, or in the whole of a reactant's run by itself. Many windows rest on that depth. Si or B that nothing takes up stays adsorbed, so its dose limits itself by assumption. Bare foreign adatoms that are under 1e-20 a site name no solid, unless the face also holds islands of them, or bare carbon chains.", "crowding": "A fragment's binding weakens as in DFT's layers of it, or of one with the same two or more atoms other than H, and steeply beyond the densest, which a small cell can make too sharp for a large ligand. Any other, and NH3, is raised by the layer's spreading pressure times its van der Waals footprint, and if it's volatile by at most its binding. Any attraction in DFT's layers is left out, unless single atoms gather into islands. A gas with a calculated vapour pressure counts as volatile above 1e-4 Pa, a sharp switch that can itself start or stop the growth. Only this cycle's own layers lend their curves, so another cycle on this face may crowd the same fragment differently. A molecule that may lie on top of the layer takes almost no room, so one that evaporates slowly can pile up past a layer. A metal complex's saddle is raised as its reactants are, and any other by the mean of its two sides. There are no hydrogen bonds between unlike species, so NH3 and H2O are hindered too much. In 5678 of our rev-vdW-DF2 calculations of a fragment or a saddle in a layer of another, made after this rule was chosen, the mean rise was 0.52 eV, and 0.80 eV by this rule, whose mean error was 0.50 eV (77% of the rises' mean size). 40% of those layers were of O, CO, Cl or F, and 75% on pure metals. A full layer can jam, since a step's products need their whole size in it, which can give a false lack of growth. Growth can be very sensitive to those sizes: making one residue 7% smaller cut one cycle's a hundredfold, and giving fragments that differ only in H their own sizes, in place of one, moved some onsets by over 200 K, in several functionals alike. The model also assumes that H crowds only H, that bare metal atoms crowd only each other, that a co-reactant's own O, N, halogen, Si, B, Al or Zn species crowd only each other (but for O beside a halide or oxide precursor), and that all the rest crowd each other. In DFT's layers those groups do crowd each other. The assumption stands in for a real layer's defects and for reactions on top of it, so the groups' amounts can add up to more than a real face holds. One further run has a single group."}, "checks_against_measurements": ["This model missed our pass mark against published processes (70% of each outcome right, and temperatures within 50 K, better than guessing their median and 75% in order). So did an earlier version, whose cases guided its changes. It ran at its own doses, on flat faces, and is fitted to no case, but wasn't built blind to any. Growth counted, self-limited or not, at any temperature that the paper tried, unless one foreign solid stayed favoured. The figures are rev-vdW-DF2's. Its new cases are too few for a pass. Of 6 processes that grew the metal, it grew it in 3, but all of those are just old cases with one more dose. In 6 that grew an oxide or a nitride, it grew no metal, but nothing else either. For 7 precursors, its temperatures of decomposition were a mean 219 K from the published ones (42% of the absolute temperature; +162 K with its sign), or 120 K (23%; +40 K) if their carbon can become graphite, against 85 K for guessing their median. Many of the published ones are only upper bounds, and one is disputed. On the old cases, which are no test of the changes, it grew the metal in 19 of the 24 that did (RPBE in 4, and rev-vdW-DF2 in 2 if every adsorbate crowds every other), and wrongly in 3 of the 11 that didn't. It was off by 78 K (16%; +58 K) in 18 lowest reported temperatures of growth, against 47 K for guessing, and by 267 K (50%; +255 K) in 8 of decomposition, or 126 K (24%; +37 K) with graphite, against 86 K. Temperatures outside 50 to 650 °C count as those ends, and without graphite 9 of the 15 precursors didn't decompose below 650 °C. Most of the processes that grew the metal burn the ligands of Ru, Rh or Ir, and none confirms the model's growth from a chloride, or of a silicide or an aluminide.", "The model also missed our pass mark on published processes for Co, Cu, Ni, Pt, W and four nitrides, with no silicide or aluminide among them. They were listed beforehand, but the model was then changed after runs on closely related cycles, and a few weren't calculated. In rev-vdW-DF2 it grew the metal in 13 of 15 that did (7 if every adsorbate crowds every other, and 4 in RPBE), though two of those were only a Cu precursor's own decomposition. The count stayed at 13 until more of nitrogen's steps were added, which made it 14, but that came after these results had been seen, so the gain is no test. It grew the metal in just 2 of 12 more that had been set aside as poorer tests. It grew a conducting nitride in 2 of 10 that did, and only from 450 °C. Of 28 that gave an oxide, another nitride or nothing, it wrongly grew the conductor in 11 (4 with that crowding), and nothing in 14. With O₂ or O₃ as the only co-reactant, all 12 processes of Co, Cu, Ni and W really gave oxides, but it gave the metal in 7. It was off by a mean 122 K (23% of the absolute temperature; +89 K with its sign) in 11 lowest reported temperatures of growth, most of all on the nitrides, against 79 K for guessing their median. In 11 temperatures of decomposition, many only bounds and none on Cu or Ni, it was off by 264 K (51%; +264 K), or 135 K (26%; +84 K) with graphite, against 66 K. Those figures count as 650 °C the 2 that didn't grow below that, and the 7 that didn't decompose (1 with graphite).", "Against the tabulated enthalpies of 26 whole reactions of 12 precursors (halides, carbonyls and RuO₄), for each molecule of precursor, the mean absolute error was 1.57 eV (47% of the mean size) in rev-vdW-DF2, 1.59 (47%) in r²SCAN+rVV10, 1.94 (57%) in optB88-vdW and 1.76 (52%) in RPBE. Every one was too far uphill in every method, so the methods' spread doesn't show this error. VASP repeated three of them in all but RPBE, and was a further 0.05 to 0.36 eV uphill (2% to 13% of the error). In rev-vdW-DF2, 93 differences between them of over 0.3 eV (5.1 on average) were 15% off, and 95% had the right sign. So rev-vdW-DF2 missed our pass mark (0.5 eV and 15%). For 3 that burn two precursors' ligands, the mean absolute error was 5.53 eV (8.9% of the mean size) in rev-vdW-DF2, 4.46 (7.1%) in r²SCAN+rVV10, 5.67 (9.1%) in optB88-vdW and 4.88 (7.8%) in RPBE. So rev-vdW-DF2 missed our pass mark (the same).", "Against 15 barriers of small molecules on Ru, Rh, Ir and NiAl, derived from measurements (three are those of functionals that match molecular beams, one of them RPBE), the mean absolute error was 0.41 eV (46% of the mean size) in rev-vdW-DF2, 0.50 (55%) in r²SCAN+rVV10, 0.35 (39%) in optB88-vdW and 0.16 (18%) in RPBE. On average rev-vdW-DF2 put the 7 from the gas 0.56 eV (77%) too low, the 5 splittings on the surface 0.29 eV (31%) too low and the 3 recombinations 0.28 eV (22%) too high. In rev-vdW-DF2, 29 differences between them of over 0.2 eV (0.87 on average) were 58% off, and 86% had the right sign. So rev-vdW-DF2 missed our pass mark (0.2 eV and 25%, with differences under 50% off and 85% right in sign). RPBE met it. Trends between faces are barely tested. No measured case had a halogen, a precursor or a large ligand, or was on Mo or a silicide.", "Against 9 binding energies of H, O and small molecules on Ru, Rh and Ir, derived from measurements, the mean absolute error was 0.33 eV (29% of the mean size) in rev-vdW-DF2, 0.49 (43%) in r²SCAN+rVV10, 0.33 (29%) in optB88-vdW and 0.29 (25%) in RPBE. In rev-vdW-DF2, all of them were too strong. RPBE's error is mostly that of NH₃ and two alkanes, which it binds too weakly or not at all. In rev-vdW-DF2, 7 differences between them of over 0.2 eV (0.61 on average) were 25% off, and 100% had the right sign. So rev-vdW-DF2 missed our pass mark (0.2 eV and 25%, with differences under 50% off and 85% right in sign). Trends between faces are barely tested. No measured case had a halogen, a precursor or a large ligand, or was on Mo or a compound."], "this_network": {"fragments": 25, "steps": {"with a saddle": 24, "with no saddle on their lowest proposed path": 3, "with an estimated top": 5, "dropped, since a fragment of theirs falls apart by itself": 1}, "layers": 7}, "how_steps_are_given": "Each functional's list is the reaction energy and the barrier (electronic, in eV), and log10 of the rate constant per second at 200, 300 and 400 °C. All are for the bare face, and count from reactants that lie apart, so crowding changes them. A rate is the constant times each reactant's coverage, and a landing's is for one site at its dose's pressure. The bonds and the prefactor are rev-vdW-DF2's, and the prefactor goes with the electronic barrier at 300 °C. The lists of fastest steps rank only scissions, chosen transfers and desorption, and not additions or most other reverse steps, which may be faster.", "cycle": {"simulation": "rev-vdW-DF2's at 325 °C", "outcome": "self-limited growth, off the film's composition", "its last cycle's balance for each Ti atom, to two figures, without traces but with side reactions, which an endless supply of gas can make huge": "1.1 TiCl4(g) + 9.1 SiH3Cl(g) → TiSi2(s) + 0.049 TiCl3(g) + 5.6 SiH2Cl2(g) + 0.95 SiCl2(g) + 7 H2(g) + 0.53 SiH4(g)", "doubt": "For its gases to leave at 325 °C, the model's crowding has to weaken their binding: SiCl2's by at least 1.3 eV. On a real face they may stay, or react in another way.", "route": "One closed route along that cycle's net flows, for one unit of TiSi2. Others run beside it, so its net reaction needn't be the balance.", "net": {"reaction": "TiCl4(g) + 8 SiH3Cl(g) → TiSi2(s) + 6 SiH2Cl2(g) + 6 H2(g)", "electronic energy, and free energy at 200, 300 and 400 °C with each gas at 1 bar, in eV": {"rev-vdW-DF2": [-0.78, -2.21, -2.48, -2.76], "r²SCAN+rVV10": [-0.65, -2.09, -2.36, -2.63], "optB88-vdW": [-0.21, -1.65, -1.92, -2.19], "RPBE": [0.01, -1.42, -1.69, -1.97]}, "agreement": "The functionals agree on the sign at 300 °C, where they differ by up to 0.79 eV, or 37% of its mean size.", "by_other_methods": {"about": "Enthalpy at 298 K, partly from measurement. The gases and the solid's free atoms are in each method, in Gaussians, with rev-vdW-DF2's vibrations. The atoms condense by their elements' measured enthalpies of sublimation (CRC Handbook, 2000), and a compound forms from its elements in rev-vdW-DF2. It has no spin–orbit coupling, whose lowering of a heavy atom would put deposition further downhill. No rate or simulation uses it. Against the tabulated enthalpies of 12 reductions of gaseous halides and oxides by H₂, the mean absolute error was 0.46 eV (20% of the mean size) in ωB97M-V, 0.55 (23%) in ωB97M(2) and 0.35 (15%) in CCSD(T). So ωB97M-V missed our pass mark (0.5 eV and 15%). On the 26 reactions by which the slabs' methods were checked, the mean absolute error was 0.72 eV (21% of the mean size) in ωB97M-V, 0.85 (25%) in ωB97M(2) and 0.32 (9.4%) in CCSD(T). On the 3 that burn ligands, the mean absolute error was 1.68 eV (2.7% of the mean size) in ωB97M-V, 1.68 (2.7%) in ωB97M(2) and 0.32 (2.1%) in CCSD(T) (on the 1 that gave a value). No scored case had Rh or Ir.", "enthalpy_at_25_°C_eV": {"CCSD(T)": -1.51, "ωB97M-V": -1.85, "ωB97M(2)": -1.4}}}, "doses": [{"dose": "TiCl4", "sum": "TiCl4(g) → TiCl3* + Cl*", "steps": [{"step": "TiCl4(g) → TiCl4*", "rev-vdW-DF2": [-2.75, 0.0, 3.8, 3.7, 3.7], "r²SCAN+rVV10": [-2.92, 0.0, 3.8, 3.7, 3.7], "optB88-vdW": [-2.77, 0.0, 3.8, 3.7, 3.7], "RPBE": [-1.37, 0.0, 3.8, 3.7, 3.7]}, {"step": "TiCl4* → TiCl3* + Cl*, with no saddle by assumption", "note": "Many starts of TiCl4* fell apart as they relaxed on the learned potential PET-MAD, so the simulation lets it split and rejoin with no saddle, beside any path that has one. DFT didn't test that.", "reaction_energy_eV": {"rev-vdW-DF2": -2.29, "r²SCAN+rVV10": -2.37, "optB88-vdW": -2.17, "RPBE": -1.97}}]}, {"dose": "SiH3Cl", "sum": "TiCl3* + 8 SiH3Cl(g) + Cl* → TiSi2(s) + 6 SiH2Cl2(g) + 6 H2(g)", "steps": [{"step": "TiCl3* → TiCl2* + Cl*", "rev-vdW-DF2": [-0.57, 0.37, 8.7, 9.4, 9.8], "r²SCAN+rVV10": [-0.56, 0.42, 8.2, 8.9, 9.5], "optB88-vdW": [-0.53, 0.37, 8.7, 9.4, 9.8], "RPBE": [-0.45, 0.43, 8.0, 8.8, 9.4], "bonds_at_the_saddle": "Ti–Cl 2.91 Å", "log10_prefactor": 12.6}, {"step": "SiH3Cl(g) → SiH3Cl*", "times": "8", "rev-vdW-DF2": [-2.65, 0.0, 5.0, 5.0, 4.9], "r²SCAN+rVV10": [-2.79, 0.0, 5.0, 5.0, 4.9], "optB88-vdW": [-2.54, 0.0, 5.0, 5.0, 4.9], "RPBE": [-1.71, 0.0, 5.0, 5.0, 4.9]}, {"step": "TiCl2* → TiCl* + Cl*", "rev-vdW-DF2": [-0.51, 0.35, 9.0, 9.6, 10.1], "r²SCAN+rVV10": [-0.51, 0.39, 8.6, 9.3, 9.8], "optB88-vdW": [-0.47, 0.33, 9.1, 9.7, 10.2], "RPBE": [-0.37, 0.38, 8.7, 9.4, 9.8], "bonds_at_the_saddle": "Ti–Cl 2.83 Å", "log10_prefactor": 12.7}, {"step": "SiH3Cl* → SiH2Cl* + H*, with no saddle by assumption", "times": "8", "note": "Many starts of SiH3Cl* fell apart as they relaxed on the learned potential PET-MAD, so the simulation lets it split and rejoin with no saddle, beside any path that has one. DFT didn't test that.", "reaction_energy_eV": {"rev-vdW-DF2": -1.08, "r²SCAN+rVV10": -1.15, "optB88-vdW": -1.05, "RPBE": -0.99}}, {"step": "SiH2Cl* → SiHCl* + H*", "times": "2", "rev-vdW-DF2": [-0.84, 0.37, 9.3, 9.9, 10.4], "r²SCAN+rVV10": [-0.84, 0.53, 7.6, 8.6, 9.2], "optB88-vdW": [-0.83, 0.37, 9.3, 10.0, 10.4], "RPBE": [-0.76, 0.51, 7.8, 8.7, 9.4], "bonds_at_the_saddle": "Si–H 2.04 Å", "log10_prefactor": 13.2}, {"step": "SiHCl* → SiH* + Cl*", "times": "2", "note": "Its lowest proposed path only rose, with no saddle, so the barrier is a lower bound for that path.", "rev-vdW-DF2": [-1.1, 0.15, 11.4, 11.7, 11.9], "r²SCAN+rVV10": [-1.14, 0.19, 11.0, 11.3, 11.6], "optB88-vdW": [-1.07, 0.12, 11.7, 11.9, 12.1], "RPBE": [-0.89, 0.15, 11.4, 11.7, 11.9], "log10_prefactor": 13.0}, {"step": "TiCl* → Ti* + Cl*", "rev-vdW-DF2": [-0.4, 0.46, 7.8, 8.6, 9.2], "r²SCAN+rVV10": [-0.39, 0.51, 7.3, 8.2, 8.9], "optB88-vdW": [-0.36, 0.46, 7.8, 8.6, 9.2], "RPBE": [-0.2, 0.54, 7.0, 8.0, 8.7], "bonds_at_the_saddle": "Ti–Cl 2.94 Å", "log10_prefactor": 12.7}, {"step": "SiH2Cl* + Cl* → SiH2Cl2*, with no saddle by assumption", "times": "6", "note": "Many starts of SiH2Cl2* fell apart as they relaxed on the learned potential PET-MAD, so the simulation lets it split and rejoin with no saddle, beside any path that has one. DFT didn't test that.", "reaction_energy_eV": {"rev-vdW-DF2": 1.69, "r²SCAN+rVV10": 1.73, "optB88-vdW": 1.67, "RPBE": 1.35}}, {"step": "SiH2Cl2* → SiH2Cl2(g)", "times": "6", "rev-vdW-DF2": [2.7, 2.7, -10.9, -6.0, -2.6], "r²SCAN+rVV10": [2.83, 2.83, -12.4, -7.3, -3.7], "optB88-vdW": [2.6, 2.6, -9.9, -5.2, -1.9], "RPBE": [1.68, 1.68, -0.1, 2.9, 5.0], "log10_prefactor": 17.7}, {"step": "SiH* → Si* + H*", "times": "2", "rev-vdW-DF2": [-0.9, 0.25, 10.6, 11.0, 11.3], "r²SCAN+rVV10": [-0.99, 0.23, 10.7, 11.1, 11.4], "optB88-vdW": [-0.88, 0.27, 10.3, 10.7, 11.1], "RPBE": [-0.83, 0.26, 10.5, 10.9, 11.2], "bonds_at_the_saddle": "Si–H 2.11 Å", "log10_prefactor": 13.2}, {"step": "2 H* → H2*", "times": "6", "rev-vdW-DF2": [2.3, 2.41, -12.1, -7.6, -4.4], "r²SCAN+rVV10": [2.49, 2.59, -14.1, -9.2, -5.8], "optB88-vdW": [2.28, 2.4, -12.1, -7.5, -4.4], "RPBE": [2.16, 2.29, -10.9, -6.5, -3.5], "bonds_at_the_saddle": "H–H 0.84 Å", "log10_prefactor": 13.6}, {"step": "H2* → H2(g)", "times": "6", "rev-vdW-DF2": [0.38, 0.38, 10.9, 11.4, 11.8], "r²SCAN+rVV10": [0.42, 0.42, 10.5, 11.1, 11.5], "optB88-vdW": [0.36, 0.36, 11.2, 11.7, 12.0], "RPBE": [0.17, 0.17, 13.0, 13.1, 13.1], "log10_prefactor": 14.8}, {"step": "Ti* → Ti(s)", "reaction_energy_eV": {"rev-vdW-DF2": 0.0, "r²SCAN+rVV10": -0.03, "optB88-vdW": -0.03, "RPBE": 0.03}}, {"step": "1/2 Ti(s) + Si* → 1/2 TiSi2(s)", "times": "2", "reaction_energy_eV": {"rev-vdW-DF2": -0.57, "r²SCAN+rVV10": -0.64, "optB88-vdW": -0.48, "RPBE": -0.68}}]}]}, "competing_reactions": {"fastest_steps_of_each_reactant_and_ligand": {"TiCl4*": [{"step": "TiCl4* → TiCl3* + Cl*", "rev-vdW-DF2": [-2.29, 0.05, 12.1, 12.1, 12.2], "r²SCAN+rVV10": [-2.37, 0.09, 11.6, 11.8, 11.9], "optB88-vdW": [-2.17, 0.1, 11.5, 11.6, 11.8], "RPBE": [-1.97, 0.12, 11.3, 11.6, 11.7], "bonds_at_the_saddle": "Ti–Cl 2.54 Å", "log10_prefactor": 12.6}, {"step": "TiCl4* + Si* → TiCl3* + SiCl*", "note": "Its top isn't a converged saddle, but is held where a learned potential's was.", "rev-vdW-DF2": [-0.82, 0.6, 6.6, 7.7, 8.5], "r²SCAN+rVV10": [-0.77, 0.75, 5.0, 6.4, 7.3], "optB88-vdW": [-0.72, 0.67, 5.8, 7.1, 8.0], "RPBE": [-0.7, 0.71, 5.5, 6.8, 7.7], "log10_prefactor": 13.0}, {"step": "TiCl4* + SiH3* → TiCl3* + SiH3Cl*", "rev-vdW-DF2": [-0.76, 0.63, 6.0, 7.2, 8.0], "r²SCAN+rVV10": [-0.8, 0.68, 5.5, 6.8, 7.7], "optB88-vdW": [-0.66, 0.65, 5.8, 7.0, 7.9], "RPBE": [-0.63, 0.81, 4.1, 5.6, 6.7], "bonds_at_the_saddle": "Ti–Cl 3.75 Å, Cl–Si 2.47 Å", "log10_prefactor": 12.8}, {"step": "TiCl4* → TiCl4(g)", "rev-vdW-DF2": [2.75, 2.75, -11.5, -6.6, -3.2], "r²SCAN+rVV10": [2.92, 2.92, -13.4, -8.1, -4.5], "optB88-vdW": [2.77, 2.77, -11.8, -6.8, -3.4], "RPBE": [1.37, 1.37, 3.1, 5.5, 7.1], "log10_prefactor": 17.6}], "SiH3Cl*": [{"step": "SiH3Cl* → SiH2Cl* + H*, with no saddle by assumption", "values": "as above"}, {"step": "SiH3Cl* → SiH3* + Cl*", "note": "Its lowest proposed path only rose, with no saddle, so the barrier is a lower bound for that path.", "rev-vdW-DF2": [-1.53, 0.03, 12.6, 12.6, 12.7], "r²SCAN+rVV10": [-1.57, 0.06, 12.2, 12.3, 12.4], "optB88-vdW": [-1.52, 0.02, 12.7, 12.8, 12.8], "RPBE": [-1.34, 0.03, 12.6, 12.7, 12.7], "log10_prefactor": 12.9}, {"step": "SiH3Cl* → SiH2Cl* + H*", "rev-vdW-DF2": [-1.08, 0.33, 9.7, 10.3, 10.6], "r²SCAN+rVV10": [-1.15, 0.37, 9.3, 10.0, 10.4], "optB88-vdW": [-1.05, 0.35, 9.5, 10.1, 10.5], "RPBE": [-0.99, 0.37, 9.3, 10.0, 10.4], "bonds_at_the_saddle": "Si–H 2.16 Å", "log10_prefactor": 13.2}, {"step": "SiH3Cl* → SiH3Cl(g)", "rev-vdW-DF2": [2.65, 2.65, -10.9, -6.1, -2.8], "r²SCAN+rVV10": [2.79, 2.79, -12.5, -7.4, -3.8], "optB88-vdW": [2.54, 2.54, -9.8, -5.2, -2.0], "RPBE": [1.71, 1.71, -0.9, 2.2, 4.3], "log10_prefactor": 17.2}]}, "the_precursor_alone": {"about": "One dose and purge of the precursor on the clean face at 400 °C, in rev-vdW-DF2's simulation.", "gases_given_off_less_taken_up_per_nm2": {"TiCl3(g)": 21, "TiCl4(g)": -18}, "left_on_each_nm2": {"TiCl3*": 2.9, "SiCl2*": 1.3, "Si*": 0.49, "Cl*": 0.051}, "doubt": "For its gases to leave at 400 °C, the model's crowding has to weaken their binding: TiCl3's by at least 1.8 eV. On a real face they may stay, or react in another way.", "one_of_its_routes": "1/21 Ti5Si3(s) + TiCl4(g) → 26/21 TiCl3(g) + 1/7 SiCl2*", "steps": [{"step": "TiCl4(g) → TiCl4*", "values": "as above"}, {"step": "TiCl4* → TiCl3* + Cl*, with no saddle by assumption", "values": "as above"}, {"step": "TiCl3* → TiCl3(g)", "times": "26/21", "rev-vdW-DF2": [4.34, 4.34, -27.5, -19.6, -14.1], "r²SCAN+rVV10": [4.35, 4.35, -27.6, -19.7, -14.2], "optB88-vdW": [4.25, 4.25, -26.5, -18.8, -13.4], "RPBE": [2.93, 2.93, -12.5, -7.3, -3.6], "log10_prefactor": 18.5}, {"step": "TiCl2* + Cl* → TiCl3*", "times": "5/21", "rev-vdW-DF2": [0.57, 0.94, 3.1, 4.8, 6.0], "r²SCAN+rVV10": [0.56, 0.98, 2.7, 4.5, 5.8], "optB88-vdW": [0.53, 0.9, 3.5, 5.2, 6.4], "RPBE": [0.45, 0.88, 3.7, 5.4, 6.5], "bonds_at_the_saddle": "Ti–Cl 2.91 Å", "log10_prefactor": 13.1}, {"step": "SiCl* + Cl* → SiCl2*", "times": "1/7", "rev-vdW-DF2": [0.86, 1.5, -3.2, -0.4, 1.5], "r²SCAN+rVV10": [0.87, 1.5, -3.3, -0.5, 1.5], "optB88-vdW": [0.82, 1.42, -2.3, 0.3, 2.1], "RPBE": [0.66, 1.11, 0.9, 3.0, 4.5], "bonds_at_the_saddle": "Si–Cl 3.13 Å", "log10_prefactor": 12.7}, {"step": "1/2 TiSi2(s) → 1/2 Ti(s) + Si*", "times": "10/21", "reaction_energy_eV": {"rev-vdW-DF2": 0.57, "r²SCAN+rVV10": 0.64, "optB88-vdW": 0.48, "RPBE": 0.68}}, {"step": "Ti(s) → Ti*", "times": "5/21", "reaction_energy_eV": {"rev-vdW-DF2": 0.0, "r²SCAN+rVV10": 0.03, "optB88-vdW": 0.03, "RPBE": -0.03}}, {"step": "Ti* + Cl* → TiCl*", "times": "5/21", "rev-vdW-DF2": [0.4, 0.86, 4.0, 5.6, 6.7], "r²SCAN+rVV10": [0.39, 0.9, 3.6, 5.3, 6.5], "optB88-vdW": [0.36, 0.82, 4.5, 6.0, 7.1], "RPBE": [0.2, 0.74, 5.3, 6.7, 7.6], "bonds_at_the_saddle": "Ti–Cl 2.94 Å", "log10_prefactor": 13.2}, {"step": "TiCl* + Cl* → TiCl2*", "times": "5/21", "rev-vdW-DF2": [0.51, 0.85, 4.0, 5.6, 6.7], "r²SCAN+rVV10": [0.51, 0.89, 3.6, 5.3, 6.4], "optB88-vdW": [0.47, 0.8, 4.6, 6.1, 7.1], "RPBE": [0.37, 0.74, 5.2, 6.6, 7.5], "bonds_at_the_saddle": "Ti–Cl 2.83 Å", "log10_prefactor": 13.1}, {"step": "Cl* + Si* → SiCl*", "times": "1/7", "rev-vdW-DF2": [1.47, 1.53, -2.9, -0.1, 1.9], "r²SCAN+rVV10": [1.6, 1.68, -4.5, -1.4, 0.8], "optB88-vdW": [1.46, 1.49, -2.5, 0.3, 2.2], "RPBE": [1.27, 1.33, -0.8, 1.6, 3.4], "bonds_at_the_saddle": "Si–Cl 2.59 Å", "log10_prefactor": 13.3}, {"step": "1/7 Ti5Si3(s) + Si* → 5/7 TiSi2(s)", "times": "1/3", "reaction_energy_eV": {"rev-vdW-DF2": -0.04, "r²SCAN+rVV10": -0.05, "optB88-vdW": 0.05, "RPBE": -0.16}}]}, "by_thermodynamics": {"about": "Each reactant's most favourable overall reaction by itself or with the film, whatever its rate, among the calculated solids and this network's gases, by rev-vdW-DF2's free energy at 300 °C.", "TiCl4": {"reaction": "4/5 Ti5Si3(s) + TiCl4(g) → 3/5 Ti5Si4(s) + 2 TiCl2(s)", "electronic energy, and free energy at 200, 300 and 400 °C with each gas at 1 bar, in eV": {"rev-vdW-DF2": [-1.48, -0.27, -0.03, 0.2], "r²SCAN+rVV10": [-1.61, -0.4, -0.16, 0.07], "optB88-vdW": [-1.72, -0.5, -0.27, -0.03], "RPBE": [0.61, 1.83, 2.06, 2.3]}, "agreement": "The functionals disagree on the sign at 300 °C, where they differ by up to 2.33 eV, or 370% of its mean size."}, "SiH3Cl": {"reaction": "13/5 Ti5Si3(s) + SiH3Cl(g) → 11/5 Ti5Si4(s) + 1/2 TiCl2(s) + 3/2 TiH2(s)", "electronic energy, and free energy at 200, 300 and 400 °C with each gas at 1 bar, in eV": {"rev-vdW-DF2": [-3.24, -2.09, -1.87, -1.64], "r²SCAN+rVV10": [-3.33, -2.18, -1.96, -1.73], "optB88-vdW": [-3.29, -2.14, -1.91, -1.69], "RPBE": [-1.82, -0.67, -0.45, -0.22]}, "agreement": "The functionals agree on the sign at 300 °C, where they differ by up to 1.51 eV, or 98% of its mean size."}}, "decomposition_in_the_gas": {"method": "Single points in Gaussian bases in our DFT code, on PBE0-D3(BJ) structures, for the single steps that a search with the learned potential OrbMol-v2 found likeliest. Saddles have transition-state theory's rates, and bonds that break without one a ceiling, from rejoining at every collision. The rates are for 10 Pa of the vapour in 100 Pa of N2, and are forward ones alone, so less is lost where the products rejoin. Surfaces, chains and routes of several steps aren't counted, and can be far faster. Against 5 measured rates of silanes' and aluminium alkyls' eliminations at high pressure, the rates were off by a mean factor of 18.1 in ωB97M-V, 19.8 in PBE0-D3(BJ) and 86.0 in r²SCAN-D4. As free-energy barriers, in ωB97M-V, 8 differences between them of over 0.2 eV (0.68 on average) were 29% off, and 100% had the right sign. So ωB97M-V missed our pass mark (tenfold, with differences under 50% off and 85% right in sign). No transition metal's rate was checked, nor the slowing at low pressure. These rates aren't in the simulation.", "TiCl4": {"fastest_at_400_°C": "TiCl4 → TiCl3 + Cl", "log10 of a ceiling on the calculated channels' forward rate per second at 200, 300 and 400 °C": {"ωB97M-V": [-22.1, -15.8, -11.4], "PBE0-D3(BJ)": [-23.9, -17.2, -12.6], "r²SCAN-D4": [-27.6, -20.2, -15.1], "ωB97M(2)": [-24.8, -17.9, -13.2], "CCSD(T)": [-24.4, -17.6, -13.0]}}, "SiH3Cl": {"fastest_at_400_°C": "SiH3Cl → SiHCl + H2", "log10 of the calculated channels' forward rate per second at 200, 300 and 400 °C": {"ωB97M-V": [-16.1, -11.2, -7.7], "PBE0-D3(BJ)": [-14.9, -10.2, -6.9], "r²SCAN-D4": [-14.4, -9.8, -6.6], "ωB97M(2)": [-17.2, -12.1, -8.5], "CCSD(T)": [-16.5, -11.5, -8.0]}}}}, "simulated_growth": {"about": "Simulated every 25 °C. Growth is the metal's atoms a nm² in the last cycle, and counts from 0.15. It's unlimited, as in chemical vapour deposition, if it's over 30 or if a dose of the precursor by itself still deposits over a quarter as much after 200 to 1,900 s of it, on the shared steps, which lack any traps or routes that this cycle's add. That deposit may then still be changing, by tenfold or more. What one reactant deposits otherwise is named at about that share, and etching is a net loss of the metal. Such rates assume an endless supply of gas. Self-limited growth needn't be saturated, since the cycle may clear the residues that stop a reactant by itself. A window is where growth is self-limited, the metal's share of the deposit is within 9 at.% of the film's, the precursor doesn't go on depositing with its residues, and no foreign solid is named. One is named only if it's favoured at the end of every dose (in unlimited growth, of the precursor's), among the elements and the incomplete set of compounds, nearly all binary, that were calculated. The face also has to hold over one atom a nm² of each of its foreign elements, even if only in whole ligands, so a solid may be favoured within a window too. Of several, the one that gains most for each of its atoms is named, though another may be more stable. Wherever growth passed those tests as self-limited, up to five cycles were also run with the precursor's dose 100 times as long, and likewise with that of any co-reactant with Al or Zn. The precursor's part of a deposit is its metal, and that co-reactant's is all the rest. Unless that part was then under 4.5 atoms a nm², or under 7.5 times the usual growth, whole runs followed with the dose 10 and 100 times as long, and one that swings gives its mean. A rise from one length to the next is steep if each usual dose's length adds over 0.15 atoms a nm², and over a quarter of the usual growth. Growth doesn't count as self-limited where that part passes 45 atoms a nm² (80 for the precursor on a metal, with a co-reactant of Si or B, or with one of Al or Zn where the precursor alone deposits under 0.15) with or after a steep rise, even if it then levels off. Where the hundredfold dose gave under 45, but over 13.5 and over 22.5 times the usual growth, a dose 1,000 times as long was run too, which counts only if its own rise is steep. All those runs start from the clean face, which a longer dose can poison sooner, so a rise can be missed. The amounts are given up to 400 °C, and not for the further runs. All four functionals put every checked deposition from a halide, a carbonyl or RuO4 too far uphill, by about half of its enthalpy's mean size, so a lack of growth, or etching, may be false even where they agree.", "doubt": "TiCl3 leaves as fast as its vapour pressure in the model allows at 200 to 225 °C in r²SCAN+rVV10. That rate is an upper bound, and the pressure can be several powers of ten off, so any etching, onset or end of growth there is unsure. Up to 400 °C the film is etched as TiCl3 in only some functionals (325 to 400 °C in RPBE), so that may be their error.", "rev-vdW-DF2": {"outcomes": {"50 to 125 °C": "no growth of Ti5Si3, with solid TiH2 favoured", "150 to 225 °C": "no growth of Ti5Si3", "250 to 525 °C": "self-limited growth, off the film's composition", "550 to 650 °C": "etching; a dose converts or removes nearly all of the main solid within reach, so the amounts may depend on that assumed depth"}, "°C": [100, 150, 200, 250, 300, 350, 400], "Ti in a cycle": [0, 0, 0.031, 0.29, 1.6, 2.9, 0.56], "Si in a cycle": [0, 0.053, 0.061, 0.57, 3.2, 5.7, 1.1], "Ti from the precursor alone": [0, 0, 0, -0.013, -0.02, "etches all within reach", "etches all within reach"], "still_changing_in_the_last_cycle": "150 °C", "at_225_°C_where_the_cycles_give_no_growth": {"left_on_each_nm2": {"Si*": 17, "TiCl3*": 2.9}, "most_limiting_step": "2 H* → H2*, in the dose and purge of SiH3Cl. Its barrier on the bare face is 2.41 eV. Made ten times faster both ways, it raises the growth a few cycles later from 0.12 to 0.19, the most of 9 tried that pile up no residue. Over the last 20 of 200 more cycles the mean growth is 0.19 with that haste, and 0.12 without."}}, "r²SCAN+rVV10": {"outcomes": {"50 °C": "no growth of Ti5Si3", "75 to 150 °C": "no growth of Ti5Si3, with solid TiH2 favoured", "175 to 250 °C": "no growth of Ti5Si3", "275 to 475 °C": "self-limited growth, off the film's composition", "525 to 625 °C": "etching; a dose converts or removes nearly all of the main solid within reach, so the amounts may depend on that assumed depth", "650 °C": "the equations couldn't be integrated"}, "°C": [100, 150, 200, 250, 300, 350, 400], "Ti in a cycle": [0, 0, 0, 2.7], "Si in a cycle": [0, 0, 0, 5.5], "Ti from the precursor alone": [0, 0, 0, -0.02, -0.042, "etches all within reach", "etches all within reach"], "at_250_°C_where_the_cycles_give_no_growth": {"left_on_each_nm2": {"Si*": 17, "H*": 4.6, "TiCl3*": 2.9, "SiH2Cl*": 0.057}, "most_limiting_step": "TiCl* → Ti* + Cl*, in the dose and purge of SiH3Cl. Its barrier on the bare face is 0.51 eV. Made ten times faster both ways, it raises the growth a few cycles later from 0.081 to 0.13, the most of 11 tried that pile up no residue. Over the last 20 of 200 more cycles the mean growth is 0.13 with that haste, and 0.081 without. It makes a bare adatom, which real growth may not need."}}, "optB88-vdW": {"outcomes": {"50 to 100 °C": "no growth of Ti5Si3, with solid TiH2 favoured", "125 to 225 °C": "no growth of Ti5Si3", "250 to 475 °C": "self-limited growth, off the film's composition", "500 to 650 °C": "etching; a dose converts or removes nearly all of the main solid within reach, so the amounts may depend on that assumed depth"}, "°C": [100, 150, 200, 250, 300, 350, 400], "Ti in a cycle": [0, 0, 0.034, 1.1, 2.8, 2.6], "Si in a cycle": [0, 0.04, 0.068, 0.32, 2.3, 5.6, 5.2], "Ti from the precursor alone": [0, 0, 0, -0.046, -0.039, "etches all within reach", "etches all within reach"], "at_225_°C_where_the_cycles_give_no_growth": {"left_on_each_nm2": {"Si*": 17, "H*": 4.1, "TiCl3*": 2.9, "Cl*": 0.068}, "most_limiting_step": "TiCl* → Ti* + Cl*, in the dose and purge of SiH3Cl. Its barrier on the bare face is 0.46 eV. Made ten times faster both ways, it raises the growth a few cycles later from 0.061 to 0.14, the most of 11 tried that pile up no residue. Over the last 20 of 200 more cycles the mean growth is 0.14 with that haste, and 0.061 without. It makes a bare adatom, which real growth may not need."}}, "RPBE": {"outcomes": {"50 to 175 °C": "no growth of Ti5Si3", "200 to 250 °C": "self-limited growth, off the film's composition", "275 to 300 °C": "no growth of Ti5Si3", "325 to 350 °C": "etching", "375 to 425 °C": "etching; a dose converts or removes nearly all of the main solid within reach, so the amounts may depend on that assumed depth", "450 °C": "the equations couldn't be integrated", "475 to 650 °C": "etching; a dose converts or removes nearly all of the main solid within reach, so the amounts may depend on that assumed depth"}, "°C": [100, 150, 200, 250, 300, 350, 400], "Ti in a cycle": [0, 0, 0.32, 0.34, 0.097, -1.6, -9.4], "Si in a cycle": [0, 0.025, 0.62, 0.68, 0.19, -0.99, -5.6], "Ti from the precursor alone": [0, 0, -0.03, "etches all within reach", "etches all within reach", "etches all within reach", "etches all within reach"], "still_changing_in_the_last_cycle": "125 to 150 °C", "at_175_°C_where_the_cycles_give_no_growth": {"left_on_each_nm2": {"Si*": 8.5, "H*": 2.8, "SiH*": 1.9, "Cl*": 1.8}, "most_limiting_step": "2 H* → H2*, in the dose and purge of SiH3Cl. Its barrier on the bare face is 2.29 eV. Made ten times faster both ways, it raises the growth a few cycles later from 0.066 to 0.86, the most of 10 tried that pile up no residue. Over the last 20 of 200 more cycles the mean growth is 0.86 with that haste, and 0.066 without."}}, "rev-vdW-DF2, if every adsorbate crowds every other": {"50 to 175 °C": "no growth of Ti5Si3, with solid TiH2 favoured", "200 to 225 °C": "etching", "250 to 300 °C": "no growth of Ti5Si3", "325 °C": "etching", "350 °C": "no growth of Ti5Si3", "375 to 500 °C": "self-limited growth, off the film's composition", "525 °C": "etching", "550 to 650 °C": "etching; a dose converts or removes nearly all of the main solid within reach, so the amounts may depend on that assumed depth"}, "rev-vdW-DF2, if a metal atom can join or leave the film with one halogen, as at a kink": {"50 to 125 °C": "no growth of Ti5Si3, with solid TiH2 favoured", "150 to 175 °C": "no growth of Ti5Si3", "200 to 525 °C": "self-limited growth, off the film's composition", "550 to 650 °C": "etching; a dose converts or removes nearly all of the main solid within reach, so the amounts may depend on that assumed depth"}}, "one_simulated_cycle": {"about": "Cycle 6 of rev-vdW-DF2's simulation at 325 °C, on each nm². Only the largest amounts are given.", "doses": [{"dose": "TiCl4", "gases_given_off_less_taken_up": {"TiCl4(g)": -3.1, "SiCl2(g)": 2.1, "SiH2Cl2(g)": 0.2, "TiCl3(g)": 0.14, "SiHCl3(g)": 0.014}, "left_after_its_purge": {"Si*": 13, "TiCl3*": 2.8, "H*": 2.1, "SiCl2*": 0.72, "Cl*": 0.18}, "change_in_solids": {"TiSi2(s)": 0.12}}, {"dose": "SiH3Cl", "gases_given_off_less_taken_up": {"SiH3Cl(g)": -27, "H2(g)": 20, "SiH2Cl2(g)": 16, "SiH4(g)": 1.6, "SiCl2(g)": 0.65}, "left_after_its_purge": {"Si*": 17, "Cl*": 2.8, "H*": 2.6}, "change_in_solids": {"TiSi2(s)": 2.8}}]}, "simulated_window_up_to_400_°C": {"rev-vdW-DF2": "none", "r²SCAN+rVV10": "none", "optB88-vdW": "none", "RPBE": "none", "agreement": "No functional has one.", "rev-vdW-DF2, if every adsorbate crowds every other": "none", "rev-vdW-DF2, if a metal atom can join or leave the film with one halogen, as at a kink": "none", "self-limited growth, without the window's other conditions": {"rev-vdW-DF2": "250 to 400 °C", "r²SCAN+rVV10": "275 to 400 °C", "optB88-vdW": "250 to 400 °C", "RPBE": "200 to 250 °C"}}}